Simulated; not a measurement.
{"formula": "BiPd2O4", "space_group": "P-1", "property": "surface energy and work function", "of": {"face": "(0 0 1)", "termination": "half a plane of Pd, with BiO at 0.82 Å beneath it as cut"}, "method": {"name": "r²SCAN on a slab", "program": "dft", "known_error": "In our r²SCAN tests, work functions were 0.2 eV too low on average and up to 0.7 (37 faces of 16 crystals), and five elements' mean surface energies within 21% of measurement; compounds' are untested."}, "notes": ["Those differ slightly, which adds to the error of any difference between the runs, and can by itself fail a check.", "The slab was started in the crystal's magnetic order, and no other was tried at the face.", "The surface stress is rough: in our test on one face of a metal, it went from 0.8 to 1.9 N/m with the mesh and the thickness.", "The cut leaves half of one plane on each side, and a face that ends in a whole plane can have very different values.", "The cut breaks 6.2 Bi–O (2.56 Å) and 6.2 Pd–O (1.97 to 2.05 Å) bonds per nm², besides 6.2 Bi–O (2.75 Å) contacts, for the two new faces together.", "The slab is bare and stoichiometric. A learned potential (PET-OMat) chose its cut and starting positions, from which r²SCAN relaxed it. A reconstruction may have been missed, and no other thickness was tried.", "The values leave out spin–orbit coupling."], "structure": {"cell": {"a": 5.735, "b": 6.07, "c": 6.44, "alpha": 114.6, "beta": 95.96, "gamma": 111.5}, "sites": [["Bi", "2i", 0.3594, 0.7409, 0.6488], ["Pd", "1a", 0, 0, 0], ["Pd", "1b", 0, 0, 0.5], ["Pd", "1c", 0, 0.5, 0], ["Pd", "1e", 0.5, 0.5, 0], ["O", "2i", 0.0172, 0.3676, 0.2445], ["O", "2i", 0.141, 0.8962, 0.2273], ["O", "2i", 0.3355, 0.3615, 0.6462], ["O", "2i", 0.3746, 0.1456, 0.9916]], "relaxed_in": "r²SCAN", "starting_structure": "a calculated one from the Materials Project", "slab": {"atoms": 56, "thickness_A": 11.2, "surface_cell": {"a": 6.07, "b": 10.83, "gamma": 99.9}}}, "values": {"surface_energy_J_per_m2": 1.1, "work_function_eV": 4.42, "tensile_surface_stress_averaged_over_directions_N_per_m": 1.2, "outer_atoms_move_out_from_slab_middle_A": {"Pd": -0.06}}, "ground_state": {"method": "r²SCAN", "program": "dft", "energy_above_hull_meV_per_atom": 0, "magnetic_order": "none"}, "notes_on_the_results": {"notes": ["Another cut of this face gives 1.16 J/m², as the mean of its two sides."]}, "run_times": {"this_property": ["The learned potential PET-OMat, first guess at the structure, which DFT may not use (14 atoms): 13 s on 4 vCPUs (AMD EPYC).", "The learned potential PET-OMat, screening and relaxations of candidate slabs, 4 runs (at most 96 atoms): from 70 s (1 face) to 6.0 min (12 faces) on 16 vCPUs, summing to 11 min.", "r²SCAN relaxation in a fixed cell, 4 runs (spin-polarised, cell with vacuum): from 2.8 min (28 atoms, 42 k-points, 6 steps) to 5.1 min (28 atoms, 42 k-points, 10 steps) on 16 vCPUs (AMD EPYC), summing to 16 min.", "r²SCAN single point, 11 runs (spin-polarised): from 2.2 min (14 atoms, 1,040 k-points) to 5.5 min (42 atoms, 81 k-points, cell with vacuum) on 16 vCPUs (AMD EPYC), summing to 36 min.", "r²SCAN single point with band energies (42 atoms, 81 k-points, bands at 20 k-points, spin-polarised, cell with vacuum): 6.2 min on 16 vCPUs (AMD EPYC).", "r²SCAN single point (56 atoms, 45 k-points, spin-polarised, cell with vacuum): 11 min on 16 vCPUs (AMD EPYC).", "Together these used 21 vCPU-hours.", "These runs were for 4 cuts of its faces together."]}}